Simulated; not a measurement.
{"formula": "Rb2PuO4", "space_group": "I4/mmm", "property": "band gap", "method": {"name": "HSE06, without phonons or spin–orbit coupling", "program": "dft", "known_error": "We have no test on such magnets, and in our tests on four magnetic dioxides of actinides HSE06 missed the measured gap by 0.3 eV on average."}, "notes": ["Whether the gap is direct is judged in the zone of the magnetic cell, which is twice as large as the crystal's primitive cell and folds its bands.", "HSE06 with spin–orbit coupling isn't set up here for magnets.", "Spin–orbit coupling, which is left out, splits a partly filled f shell, and may change this gap markedly.", "The remaining notes are on the crystal's structure and ground state.", "A partly filled 5f shell has several states in r²SCAN, and a calculation can end in one that is up to 0.1 eV per atom above the lowest, with another gap and another ranking of the magnetic orders.", "r²SCAN puts the filled 5f levels of plutonium too high and the empty ones too low, so the real gap may be much wider than r²SCAN's, as it was by 1.5 to 2 eV in our tests of three dioxides.", "The ground state's two gaps alone don't show whether spin–orbit coupling has inverted the bands.", "r²SCAN can choose the wrong magnetic order, or give one to a crystal that really has none."], "caution": "The crystal's structure or ground state is in some doubt; see the notes after the results.", "structure": {"cell": {"a": 4.339, "c": 13.778}, "sites": [["Rb", "4e", 0, 0, 0.3496], ["Pu", "2a", 0, 0, 0], ["O", "4c", 0, 0.5, 0], ["O", "4e", 0, 0, 0.1366]], "relaxed_in": "r²SCAN", "starting_structure": "a calculated one from the Materials Project"}, "values": {"band_gap_eV": 2.51, "gap_type": "indirect", "least_direct_gap_eV": 2.73, "band_gap_with_spin_orbit_eV": null}, "ground_state": {"method": "r²SCAN", "program": "dft", "energy_above_hull_meV_per_atom": 0, "band_gap_eV": 0.56, "band_gap_with_spin_orbit_eV": 0.25, "magnetic_order": "antiferromagnetic"}, "notes_on_the_results": {"notes": ["The remaining notes are on the crystal's structure and ground state.", "The ground state's moments on plutonium are the spins alone, without the orbital moments that spin–orbit coupling brings. The real moments on plutonium, and their order, may be quite different, or they may vanish."]}, "run_times": {"this_property": ["HSE06 single point with band energies, 2 runs (14 atoms, 36 k-points, bands at 5 k-points, spin-polarised): 3.4 to 4.6 min each on 16 vCPUs (Intel Xeon).", "PBEsol+U single point, 2 runs (14 atoms, 3×3×3 k-mesh, spin-polarised): 15 to 18 s each on 4 vCPUs (Intel Xeon).", "PBEsol+U search for the lowest filling of the orbitals (14 atoms, 3×3×3 k-mesh, spin-polarised, light settings): 87 s on 4 vCPUs (Intel Xeon).", "Together these used 2.3 vCPU-hours."]}}